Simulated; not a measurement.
{"formula": "LiCuNb2O6", "space_group": "R3", "property": "band gap", "method": {"name": "HSE06, without phonons or spin–orbit coupling, but for the values that name the coupling", "program": "dft", "known_error": "In our tests on 25 oxides of early transition metals to which it gave 2 to 4 eV, HSE06 missed the measured gap, mostly an edge of absorption, by 0.4 eV on average, and was usually too wide."}, "notes": ["HSE06's band edges were sought on its k-mesh, at points where the ground state's bands lie at or near their edges, and where its own levels pointed to a narrower gap. So a place that symmetry doesn't fix is usually taken from those bands, and is only rough.", "Coordinates of k are in the reciprocal axes of the conventional cell.", "The remaining notes are on the crystal's structure and ground state.", "r²SCAN binds monovalent Cu in oxides too weakly against divalent Cu and the metal, by about 0.1 eV for each Cu atom in our test against measurement. So it makes Cu₂O unstable against CuO and Cu, though the real one is stable."], "structure": {"cell": {"a": 5.174, "c": 14.036}, "sites": [["Li", "3a", 0, 0, 0], ["Cu", "3a", 0, 0, 0.4569], ["Nb", "3a", 0, 0, 0.2184], ["Nb", "3a", 0, 0, 0.7124], ["O", "9b", 0.0388, 0.3358, 0.2836], ["O", "9b", 0.0545, 0.7105, 0.7806]], "relaxed_in": "r²SCAN", "starting_structure": "a calculated one from the Alexandria database"}, "values": {"band_gap_eV": 2.4, "gap_type": "indirect, but nearly direct", "valence_top_at": "zone-boundary point k = (0, 0.5, 1)", "conduction_bottom_at": "near k = (0.14, 0.39, 0.95)", "least_direct_gap_eV": 2.42, "least_direct_gap_at": "zone-boundary point k = (0, 0.5, 1)", "band_gap_with_spin_orbit_eV": 2.35}, "ground_state": {"method": "r²SCAN", "program": "dft", "energy_above_hull_meV_per_atom": 51, "band_gap_eV": 1.26, "magnetic_order": "none"}, "notes_on_the_results": {"notes": ["At their nearest, the two edges' k-points lie 0.18 Å⁻¹ apart.", "The gap with spin–orbit coupling is HSE06's, less the 0.05 eV that the coupling takes from the gap in r²SCAN on this structure."]}, "run_times": {"this_property": ["HSE06 single point with band energies (10 atoms, 196 k-points, bands at 6 k-points): 62 s on 16 vCPUs (Intel Xeon).", "r²SCAN+SOC single point with band energies (10 atoms, 98 k-points, with a search for the band edges over many further k-points): 21 s on 16 vCPUs (Intel Xeon).", "Together these used 22 vCPU-minutes.", "Of these, the runs added for a study of the band edges with spin–orbit coupling (methods run: r²SCAN+SOC) used 5.6 vCPU-minutes.", "A calculation may also rest on runs that weren't added for it."]}}